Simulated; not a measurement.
{"formula": "Ba2Pa(SH)S4", "space_group": "Cmc2_1", "property": "effective masses", "method": {"name": "r²SCAN+rVV10 without spin–orbit coupling or phonons, as the bare bands' conductivity masses, averaged over each edge's carriers at 300 K", "program": "The DFT code and BoltzTraP2 26.3.1"}, "notes": ["A carrier's mass is the harmonic mean over directions.", "The distance to the next band is the least at one k-point, among the states within 0.1 eV of the edge.", "Values are capped at 50 mₑ. A heavier mass is only rough, and the interpolation's noise can make it far too light.", "In reality an actinide's 5f bands are much changed by spin–orbit coupling and by correlation, which are left out, so the figures for any edge that is made of them are only a rough guide.", "Coordinates of k are in the reciprocal axes of the conventional cell.", "The remaining notes are on the crystal's structure and ground state.", "Few compounds of Pa have been made, so a missing competing phase is likelier than usual.", "The gap in r²SCAN+rVV10 is typically 20 to 30% too narrow, by our tests.", "With spin–orbit coupling a gap in r²SCAN+rVV10 is usually too narrow, so it needn't be nearer the real one than the gap without."], "caution": "Some of these results are doubtful; see the notes after them.", "structure": {"cell": {"a": 4.21, "b": 17.196, "c": 12.63}, "sites": [["Ba", "4a", 0, 0.1176, 0], ["Ba", "4a", 0, 0.1231, 0.3495], ["Pa", "4a", 0, 0.1821, 0.6718], ["H", "4a", 0, 0.47, 0.3217], ["S", "4a", 0, 0.0388, 0.6678], ["S", "4a", 0, 0.3062, 0.033], ["S", "4a", 0, 0.3093, 0.3114], ["S", "4a", 0, 0.335, 0.6734], ["S", "4a", 0, 0.4976, 0.9195]], "relaxed_in": "r²SCAN+rVV10", "starting_structure": "a calculated one from the Alexandria database"}, "values": {"electron_mass_mₑ": 10, "electron_masses_by_direction_mₑ": {"along a": 4.7, "along c": 13, "along b": "over 50"}, "electron_density_of_states_mass_mₑ": 15, "effective_density_of_conduction_states_at_300_K_per_cm3": 1.4e+21, "conduction_bottom_at": "zone-boundary point k = (0.5, 0.5, 0.5)", "distance_to_the_next_conduction_band_eV": 0.0, "hole_mass_mₑ": 2.4, "hole_masses_by_direction_mₑ": {"along a": 1.2, "along c": 3.3, "along b": 7.5}, "hole_density_of_states_mass_mₑ": 2.3, "effective_density_of_valence_states_at_300_K_per_cm3": 8.6e+19, "valence_top_at": "Γ", "distance_to_the_next_valence_band_eV": 0.0}, "ground_state": {"method": "r²SCAN+rVV10", "program": "dft", "energy_above_hull_meV_per_atom": 18, "magnetic_order": "none"}, "notes_on_the_results": {"notes": ["Electrons, whose edge lies at the zone-boundary point k = (0.5, 0.5, 0.5): 4.70 mₑ along a, 13.3 along c and 190 along b, with a harmonic mean of 10.2. Their density-of-states mass, with all bands and valleys, is 14.9 mₑ. Two bands meet at the edge, to within 5 meV.", "HSE06 puts the conduction bottom at zone-boundary point k = (0, 1, 0), so the electrons' masses may differ from these.", "The remaining notes are on the crystal's structure and ground state.", "The crystal's relaxation moved far from the starting structure."], "on_the_method": {"known_error": "We have no test on bands as narrow as its electrons', whose masses depend strongly on the functional, and whose real carriers often hop as small polarons."}}, "run_times": {"this_property": ["r²SCAN+rVV10 single point with band energies, 5 runs (18 atoms, 24 k-points): from 10 s (bands at 28 k-points) to 30 s (bands at 320 k-points) on 16 vCPUs (AMD EPYC), summing to 1.8 min.", "r²SCAN+rVV10 single point with band energies, 2 runs (18 atoms, 24 k-points): 11 s (bands at 4 k-points) and 11 s (bands at 1 k-point) on 4 vCPUs (AMD EPYC).", "BoltzTraP2, band interpolation and Boltzmann transport (18 atoms, 14 bands, 355 irreducible k-points): 12 s on 4 vCPUs (AMD EPYC).", "Together these used 31 vCPU-minutes."]}}